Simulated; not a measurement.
{"series": "on several surfaces: first Zr(NEtMe)₄ binds at X–H and loses NEtMe as HNEtMe; and in this step H₂O replaces the grafted group's NEtMe with OH, releasing HNEtMe", "what_changes": "the surface", "about": "These values are gathered from the members' own records, and the series may have further members that aren't given here. A pair of members is compared in the methods that have both. The methods disagree on it if two put it in opposite orders, each by more than any stated margin, and it's otherwise too close to tell if one is within that margin. Signs are counted likewise. A percentage is null where the mean size is within the margin. Agreement between methods doesn't show that they're right.", "quantities": [{"quantity": "the barrier from the lowest earlier minimum on the surface to the saddle, in eV"}, {"quantity": "the largest rise on the whole way from the reactants to the products, any desorption included, in eV", "methods_and_checks": ["Plane-wave PAW DFT on slabs in the DFT code, with no zero-point terms. A learned potential proposed the structures, r²SCAN+rVV10 converged them, and any other method is a single point on those. This sort of step missed our check against measurements. Against 4 measured apparent activation energies, of silanes with silica's OH and of water with Al–CH₃, with zero-point terms added, r²SCAN+rVV10 was off by 0.27 eV on average (31% of their mean size), and too low in 2. On the same structures the error was 0.26 eV (30%) in HSE06-D3(BJ), 0.28 eV (33%) in rev-vdW-DF2, 0.48 eV (56%) in RPBE. Of 5 differences over 0.3 eV between those cases, r²SCAN+rVV10 had the right sign in 3, and was off by 0.45 eV (55%) on average. One reference was measured in supercritical CO₂, and one is our slope through two measured rates. No barrier of a metal precursor, or on a nitride, was checked. As a rough test of energies, one molecule's ligand exchanges in r²SCAN+rVV10 released this share of a whole cycle's measured heat, which includes the film's condensation: 72% for Al₂O₃. RPBE has no dispersion term, so can put a state that dispersion binds, as it does a large adsorbed molecule, far too high. The methods' agreement is therefore also counted without it."], "members": [{"member": "amorphous InGaZnO₄ with 6.9 OH per nm²", "note": "Its own record lists a doubt. It lies at whichever site of one amorphous patch its own search chose, so a difference from another member can be that of their sites.", "r²SCAN+rVV10": 0.7, "HSE06-D3(BJ)": 0.55, "rev-vdW-DF2": 0.52, "RPBE": 0.78}, {"member": "amorphous Ta₂O₅ with 4.7 OH per nm²", "note": "Only a later part of the step has a saddle."}, {"member": "hydroxylated hexagonal La₂O₃(0001), with 10.0 OH per nm²", "note": "Only a later part of the step has a saddle."}, {"member": "hydroxylated monoclinic ZrO₂(-111), with 4.5 bridging OH per nm²", "note": "Its own record lists a doubt. It counts from the gas bound at another site.", "r²SCAN+rVV10": 0.99, "HSE06-D3(BJ)": 1.05, "rev-vdW-DF2": 0.93, "RPBE": 0.66, "ωB97M-V": 1.12}, {"member": "α-cristobalite SiO₂(101) with 4.9 single silanols per nm²", "note": "No path was found."}], "agreement": {"margin": 0.03, "all methods but RPBE": {"on_each_member's_sign": {"agree": 2, "disagree": 0}, "on_each_pair's_order": {"agree": 1, "disagree": 0}}, "all methods": {"on_each_member's_sign": {"agree": 2, "disagree": 0}, "on_each_pair's_order": {"agree": 0, "disagree": 1}}, "HSE06-D3(BJ) against r²SCAN+rVV10": {"on_each_member's_sign": {"agree": 2, "disagree": 0}, "on_each_pair's_order": {"agree": 1, "disagree": 0}, "mean_difference": -0.045, "mean_absolute_difference_as_percent_of_the_mean_size": 12.4, "mean_absolute_difference_in_changes_between_members_as_percent_of_their_mean_size": 72.4}, "rev-vdW-DF2 against r²SCAN+rVV10": {"on_each_member's_sign": {"agree": 2, "disagree": 0}, "on_each_pair's_order": {"agree": 1, "disagree": 0}, "mean_difference": -0.12, "mean_absolute_difference_as_percent_of_the_mean_size": 14.2, "mean_absolute_difference_in_changes_between_members_as_percent_of_their_mean_size": 41.4}, "RPBE against r²SCAN+rVV10": {"on_each_member's_sign": {"agree": 2, "disagree": 0}, "on_each_pair's_order": {"agree": 0, "disagree": 1}, "mean_difference": -0.125, "mean_absolute_difference_as_percent_of_the_mean_size": 24.3, "mean_absolute_difference_in_changes_between_members_as_percent_of_their_mean_size": 141.4}}}, {"quantity": "the saddle's energy from the gas, in eV", "methods_and_checks": ["Plane-wave PAW DFT on slabs in the DFT code, with no zero-point terms. A learned potential proposed the structures, r²SCAN+rVV10 converged them, and any other method is a single point on those. This sort of step missed our check against measurements. Against 4 measured apparent activation energies, of silanes with silica's OH and of water with Al–CH₃, with zero-point terms added, r²SCAN+rVV10 was off by 0.27 eV on average (31% of their mean size), and too low in 2. On the same structures the error was 0.26 eV (30%) in HSE06-D3(BJ), 0.28 eV (33%) in rev-vdW-DF2, 0.48 eV (56%) in RPBE. Of 5 differences over 0.3 eV between those cases, r²SCAN+rVV10 had the right sign in 3, and was off by 0.45 eV (55%) on average. One reference was measured in supercritical CO₂, and one is our slope through two measured rates. No barrier of a metal precursor, or on a nitride, was checked. As a rough test of energies, one molecule's ligand exchanges in r²SCAN+rVV10 released this share of a whole cycle's measured heat, which includes the film's condensation: 72% for Al₂O₃. RPBE has no dispersion term, so can put a state that dispersion binds, as it does a large adsorbed molecule, far too high. The methods' agreement is therefore also counted without it."], "members": [{"member": "amorphous InGaZnO₄ with 6.9 OH per nm²", "note": "Its own record lists a doubt. It lies at whichever site of one amorphous patch its own search chose, so a difference from another member can be that of their sites.", "r²SCAN+rVV10": -0.84, "HSE06-D3(BJ)": -0.54, "rev-vdW-DF2": -0.61, "RPBE": 0.78}, {"member": "amorphous Ta₂O₅ with 4.7 OH per nm²", "note": "Only a later part of the step has a saddle."}, {"member": "hydroxylated hexagonal La₂O₃(0001), with 10.0 OH per nm²", "note": "Only a later part of the step has a saddle."}, {"member": "hydroxylated monoclinic ZrO₂(-111), with 4.5 bridging OH per nm²", "note": "Its own record lists a doubt.", "r²SCAN+rVV10": -0.22, "HSE06-D3(BJ)": -0.07, "rev-vdW-DF2": -0.12, "RPBE": 0.23, "ωB97M-V": -0.1}, {"member": "α-cristobalite SiO₂(101) with 4.9 single silanols per nm²", "note": "No path was found."}], "agreement": {"margin": 0.03, "all methods but RPBE": {"on_each_member's_sign": {"agree": 2, "disagree": 0}, "on_each_pair's_order": {"agree": 1, "disagree": 0}}, "all methods": {"on_each_member's_sign": {"agree": 0, "disagree": 2}, "on_each_pair's_order": {"agree": 0, "disagree": 1}}, "HSE06-D3(BJ) against r²SCAN+rVV10": {"on_each_member's_sign": {"agree": 2, "disagree": 0}, "on_each_pair's_order": {"agree": 1, "disagree": 0}, "mean_difference": 0.225, "mean_absolute_difference_as_percent_of_the_mean_size": 42.5, "mean_absolute_difference_in_changes_between_members_as_percent_of_their_mean_size": 24.2}, "rev-vdW-DF2 against r²SCAN+rVV10": {"on_each_member's_sign": {"agree": 2, "disagree": 0}, "on_each_pair's_order": {"agree": 1, "disagree": 0}, "mean_difference": 0.165, "mean_absolute_difference_as_percent_of_the_mean_size": 31.1, "mean_absolute_difference_in_changes_between_members_as_percent_of_their_mean_size": 21.0}, "RPBE against r²SCAN+rVV10": {"on_each_member's_sign": {"agree": 0, "disagree": 2}, "on_each_pair's_order": {"agree": 0, "disagree": 1}, "mean_difference": 1.04, "mean_absolute_difference_as_percent_of_the_mean_size": 195.3, "mean_absolute_difference_in_changes_between_members_as_percent_of_their_mean_size": 188.7}}}, {"quantity": "the adsorption energy, in eV", "methods_and_checks": ["Plane-wave PAW DFT on slabs in the DFT code, with no zero-point terms. A learned potential proposed the structures, r²SCAN+rVV10 converged them, and any other method is a single point on those. This sort of step missed our check against measurements. Against 4 measured apparent activation energies, of silanes with silica's OH and of water with Al–CH₃, with zero-point terms added, r²SCAN+rVV10 was off by 0.27 eV on average (31% of their mean size), and too low in 2. On the same structures the error was 0.26 eV (30%) in HSE06-D3(BJ), 0.28 eV (33%) in rev-vdW-DF2, 0.48 eV (56%) in RPBE. Of 5 differences over 0.3 eV between those cases, r²SCAN+rVV10 had the right sign in 3, and was off by 0.45 eV (55%) on average. One reference was measured in supercritical CO₂, and one is our slope through two measured rates. No barrier of a metal precursor, or on a nitride, was checked. As a rough test of energies, one molecule's ligand exchanges in r²SCAN+rVV10 released this share of a whole cycle's measured heat, which includes the film's condensation: 72% for Al₂O₃. RPBE has no dispersion term, so can put a state that dispersion binds, as it does a large adsorbed molecule, far too high. The methods' agreement is therefore also counted without it."], "members": [{"member": "amorphous InGaZnO₄ with 6.9 OH per nm²", "note": "Its own record lists a doubt. It lies at whichever site of one amorphous patch its own search chose, so a difference from another member can be that of their sites.", "r²SCAN+rVV10": -1.12, "HSE06-D3(BJ)": -0.87, "rev-vdW-DF2": -0.88, "RPBE": 0.54}, {"member": "amorphous Ta₂O₅ with 4.7 OH per nm²", "note": "Its own record lists a doubt. Its path starts with one bond already parted, for which no saddle was located. Its largest rise ends at a product far above its lowest. Its barrier is out of a deeper well, in which a bond has already changed. It lies at whichever site of one amorphous patch its own search chose, so a difference from another member can be that of their sites.", "r²SCAN+rVV10": -0.88, "HSE06-D3(BJ)": -0.84, "rev-vdW-DF2": -0.82, "RPBE": -0.44, "ωB97M-V": -0.77}, {"member": "hydroxylated hexagonal La₂O₃(0001), with 10.0 OH per nm²", "note": "Its own record lists a doubt. In its adsorbed state a bond of the surface's own has already changed. Its path starts with one bond already parted, for which no saddle was located.", "r²SCAN+rVV10": -0.86, "HSE06-D3(BJ)": -0.85, "rev-vdW-DF2": -0.78, "RPBE": -0.25, "ωB97M-V": -0.75}, {"member": "hydroxylated monoclinic ZrO₂(-111), with 4.5 bridging OH per nm²", "note": "Its own record lists a doubt.", "r²SCAN+rVV10": -1.21, "HSE06-D3(BJ)": -1.12, "rev-vdW-DF2": -1.05, "RPBE": -0.43, "ωB97M-V": -1.22}, {"member": "α-cristobalite SiO₂(101) with 4.9 single silanols per nm²", "r²SCAN+rVV10": -0.79, "HSE06-D3(BJ)": -0.74, "rev-vdW-DF2": -0.72, "RPBE": -0.27, "ωB97M-V": -0.73}], "agreement": {"margin": 0.03, "all methods but RPBE": {"on_each_member's_sign": {"agree": 5, "disagree": 0}, "on_each_pair's_order": {"agree": 6, "disagree": 0, "too_close_to_tell": 4}}, "all methods": {"on_each_member's_sign": {"agree": 4, "disagree": 1}, "on_each_pair's_order": {"agree": 4, "disagree": 3, "too_close_to_tell": 3}}, "HSE06-D3(BJ) against r²SCAN+rVV10": {"on_each_member's_sign": {"agree": 5, "disagree": 0}, "on_each_pair's_order": {"agree": 7, "disagree": 0, "too_close_to_tell": 3}, "mean_difference": 0.088, "mean_absolute_difference_as_percent_of_the_mean_size": 9.1, "mean_absolute_difference_in_changes_between_members_as_percent_of_their_mean_size": 48.2}, "rev-vdW-DF2 against r²SCAN+rVV10": {"on_each_member's_sign": {"agree": 5, "disagree": 0}, "on_each_pair's_order": {"agree": 9, "disagree": 0, "too_close_to_tell": 1}, "mean_difference": 0.122, "mean_absolute_difference_as_percent_of_the_mean_size": 12.6, "mean_absolute_difference_in_changes_between_members_as_percent_of_their_mean_size": 40.9}, "ωB97M-V against r²SCAN+rVV10": {"on_each_member's_sign": {"agree": 4, "disagree": 0}, "on_each_pair's_order": {"agree": 4, "disagree": 0, "too_close_to_tell": 2}, "mean_difference": 0.0675, "mean_absolute_difference_as_percent_of_the_mean_size": 7.8, "mean_absolute_difference_in_changes_between_members_as_percent_of_their_mean_size": 32.0}, "RPBE against r²SCAN+rVV10": {"on_each_member's_sign": {"agree": 4, "disagree": 1}, "on_each_pair's_order": {"agree": 4, "disagree": 3, "too_close_to_tell": 3}, "mean_difference": 0.802, "mean_absolute_difference_as_percent_of_the_mean_size": 82.5, "mean_absolute_difference_in_changes_between_members_as_percent_of_their_mean_size": 245.5}}}, {"quantity": "the reaction energy, in eV", "methods_and_checks": ["Plane-wave PAW DFT on slabs in the DFT code, with no zero-point terms. A learned potential proposed the structures, r²SCAN+rVV10 converged them, and any other method is a single point on those. This sort of step missed our check against measurements. Against 4 measured apparent activation energies, of silanes with silica's OH and of water with Al–CH₃, with zero-point terms added, r²SCAN+rVV10 was off by 0.27 eV on average (31% of their mean size), and too low in 2. On the same structures the error was 0.26 eV (30%) in HSE06-D3(BJ), 0.28 eV (33%) in rev-vdW-DF2, 0.48 eV (56%) in RPBE. Of 5 differences over 0.3 eV between those cases, r²SCAN+rVV10 had the right sign in 3, and was off by 0.45 eV (55%) on average. One reference was measured in supercritical CO₂, and one is our slope through two measured rates. No barrier of a metal precursor, or on a nitride, was checked. As a rough test of energies, one molecule's ligand exchanges in r²SCAN+rVV10 released this share of a whole cycle's measured heat, which includes the film's condensation: 72% for Al₂O₃. RPBE has no dispersion term, so can put a state that dispersion binds, as it does a large adsorbed molecule, far too high. The methods' agreement is therefore also counted without it."], "members": [{"member": "amorphous InGaZnO₄ with 6.9 OH per nm²", "note": "Its own record lists a doubt. It lies at whichever site of one amorphous patch its own search chose, so a difference from another member can be that of their sites.", "r²SCAN+rVV10": -1.59, "HSE06-D3(BJ)": -1.61, "rev-vdW-DF2": -1.5, "RPBE": -1.65}, {"member": "amorphous Ta₂O₅ with 4.7 OH per nm²", "note": "Its own record lists a doubt. Its largest rise ends at a product far above its lowest. Its barrier is out of a deeper well, in which a bond has already changed. It lies at whichever site of one amorphous patch its own search chose, so a difference from another member can be that of their sites.", "r²SCAN+rVV10": -0.76, "HSE06-D3(BJ)": -0.81, "rev-vdW-DF2": -0.68, "RPBE": -1.2, "ωB97M-V": -0.85}, {"member": "hydroxylated hexagonal La₂O₃(0001), with 10.0 OH per nm²", "note": "Its own record lists a doubt.", "r²SCAN+rVV10": -0.63, "HSE06-D3(BJ)": -0.42, "rev-vdW-DF2": -0.54, "RPBE": -1.14, "ωB97M-V": -0.61}, {"member": "hydroxylated monoclinic ZrO₂(-111), with 4.5 bridging OH per nm²", "note": "Its own record lists a doubt.", "r²SCAN+rVV10": -0.86, "HSE06-D3(BJ)": -0.75, "rev-vdW-DF2": -0.88, "RPBE": -1.89, "ωB97M-V": -0.81}, {"member": "α-cristobalite SiO₂(101) with 4.9 single silanols per nm²", "r²SCAN+rVV10": -0.63, "HSE06-D3(BJ)": -0.6, "rev-vdW-DF2": -0.61, "RPBE": -1.2, "ωB97M-V": -0.62}], "agreement": {"margin": 0.03, "all methods but RPBE": {"on_each_member's_sign": {"agree": 5, "disagree": 0}, "on_each_pair's_order": {"agree": 8, "disagree": 1, "too_close_to_tell": 1}}, "all methods": {"on_each_member's_sign": {"agree": 5, "disagree": 0}, "on_each_pair's_order": {"agree": 6, "disagree": 2, "too_close_to_tell": 2}}, "HSE06-D3(BJ) against r²SCAN+rVV10": {"on_each_member's_sign": {"agree": 5, "disagree": 0}, "on_each_pair's_order": {"agree": 8, "disagree": 1, "too_close_to_tell": 1}, "mean_difference": 0.056, "mean_absolute_difference_as_percent_of_the_mean_size": 9.4, "mean_absolute_difference_in_changes_between_members_as_percent_of_their_mean_size": 30.2}, "rev-vdW-DF2 against r²SCAN+rVV10": {"on_each_member's_sign": {"agree": 5, "disagree": 0}, "on_each_pair's_order": {"agree": 9, "disagree": 0, "too_close_to_tell": 1}, "mean_difference": 0.052, "mean_absolute_difference_as_percent_of_the_mean_size": 6.7, "mean_absolute_difference_in_changes_between_members_as_percent_of_their_mean_size": 13.5}, "ωB97M-V against r²SCAN+rVV10": {"on_each_member's_sign": {"agree": 4, "disagree": 0}, "on_each_pair's_order": {"agree": 4, "disagree": 1, "too_close_to_tell": 1}, "mean_difference": -0.0025, "mean_absolute_difference_as_percent_of_the_mean_size": 5.9, "mean_absolute_difference_in_changes_between_members_as_percent_of_their_mean_size": 52.4}, "RPBE against r²SCAN+rVV10": {"on_each_member's_sign": {"agree": 5, "disagree": 0}, "on_each_pair's_order": {"agree": 7, "disagree": 1, "too_close_to_tell": 2}, "mean_difference": -0.522, "mean_absolute_difference_as_percent_of_the_mean_size": 58.4, "mean_absolute_difference_in_changes_between_members_as_percent_of_their_mean_size": 96.3}}}]}